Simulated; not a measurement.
{"formula": "Ca2Ni3Ga4", "space_group": "Fmmm", "property": "plasma frequency and Fermi velocity", "method": {"name": "r²SCAN", "program": "The DFT code and BoltzTraP2 26.3.1", "known_error": "In our tests on 28 metals, its plasma frequencies missed the measured ones by 13% in the median and were mostly too high, most of all in the magnets Fe and FeSn, at 1.7 and 2.6 times the measured."}, "notes": ["BoltzTraP2 interpolated the bands from 1584 irreducible k-points. The sums over the Fermi surface are at 300 K, without spin–orbit coupling. The plasma frequency is Drude's, unscreened. All electrons are taken to have one mean free path λ, which isn't calculated. Correlations that make electrons heavier are left out."], "values": {"plasma_frequency_eV": 3.55, "rms_fermi_velocity_1e5_m_per_s": 3.98, "resistivity_times_mean_free_path_1e-16_ohm_m2": 17.4, "lowest_plasma_frequency_eV": 2.96, "highest_plasma_frequency_eV": 4.46, "resistivity_times_mean_free_path_along_best_axis_1e-16_ohm_m2": 12.9, "resistivity_times_mean_free_path_along_worst_axis_1e-16_ohm_m2": 22.6}, "structure": {"cell": {"a": 5.29, "b": 9.098, "c": 12.609}, "sites": [["Ca", "8i", 0, 0, 0.3712], ["Ni", "4a", 0, 0, 0], ["Ni", "8e", 0.25, 0.25, 0], ["Ga", "16m", 0, 0.1732, 0.1513]], "relaxed_in": "r²SCAN", "starting_structure": "a calculated one from the Alexandria database"}, "ground_state": {"method": "r²SCAN", "program": "dft", "energy_above_hull_meV_per_atom": 125, "magnetic_order": "none"}, "notes_on_the_results": {"notes": ["The plasma frequency is 4.46 eV along c, 3.04 along b and 2.96 along a, with a root mean square of 3.55. On their own k-mesh, these sums have 0.51 states per eV and atom at the Fermi level.", "The resistivity times λ is 12.9 × 10⁻¹⁶ Ω m² along c, 19.7 along b and 22.6 along a, with a harmonic mean of 17.4."]}, "run_times": {"this_property": ["r²SCAN single point with band energies (9 atoms, 360 k-points, bands at 96 k-points): 49 s on 4 vCPUs (Intel Xeon).", "r²SCAN single point with band energies, 6 runs (9 atoms, 360 k-points): from 10 s (bands at 254 k-points) to 52 s (bands at 1,584 k-points) on 16 vCPUs, summing to 2.9 min.", "BoltzTraP2, band interpolation and Boltzmann transport, 4 runs (9 atoms, 7 bands): from 9 s (96 irreducible k-points) to 29 s (1,584 irreducible k-points) on 4 vCPUs (AMD EPYC), summing to 63 s.", "Together these used 54 vCPU-minutes."]}}